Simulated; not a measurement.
{"formula": "CaAgSb", "space_group": "F-43m", "property": "relaxed structure and formation energy", "method": {"name": "r²SCAN+rVV10", "program": "dft"}, "notes": ["A learned potential took the relaxation's first steps, and DFT finished it. No distortion of lower symmetry was looked for, except any that an order of spins or orbitals brings, so the crystal may be unstable against one.", "The values with spin–orbit coupling rest on a further run, with no atom moved. All the others leave it out.", "The hull is built from a list of measured and predicted phases of these elements, in the same method. Most of those were relaxed by a learned potential and then loosely by DFT, which in a few left the potential's cell as it was.", "In our tests the cohesive energies of 22 transition metals missed by 0.4 eV per atom on average, and a compound carries its elements' errors in proportion.", "The formation energy is relative to fcc Ca, fcc Ag and rhombohedral Sb.", "With spin–orbit coupling a gap in r²SCAN+rVV10 is usually too narrow, so it needn't be nearer the real one than the gap without."], "caution": "Some of these results are doubtful; see the notes after them.", "structure": {"cell": {"a": 6.756}, "sites": [["Ca", "4a", 0, 0, 0], ["Ag", "4c", 0.25, 0.25, 0.25], ["Sb", "4b", 0.5, 0.5, 0.5]], "relaxed_in": "r²SCAN+rVV10", "before_relaxation": {"source": "a calculated one from the Alexandria database", "space_group": "F-43m", "cell": {"a": 6.839}, "sites": [["Ca", "4a", 0, 0, 0], ["Ag", "4c", 0.25, 0.25, 0.25], ["Sb", "4b", 0.5, 0.5, 0.5]]}}, "values": {"formation_energy_eV_per_atom": -0.737, "energy_above_hull_meV_per_atom": 69, "cohesive_energy_eV_per_atom": 3.46, "band_gap_eV": 0.27, "gap_is_direct": false, "least_direct_gap_eV": 0.7, "density_g_per_cm3": 5.81, "volume_Å3_per_atom": 25.7, "magnetic_order": "none", "formation_energy_with_spin_orbit_eV_per_atom": -0.736, "band_gap_with_spin_orbit_eV": 0.09, "least_direct_gap_with_spin_orbit_eV": 0.52, "dimensions_of_bonding": 3, "is_polar": false, "nearest_neighbours_Å": {"Ag–Sb": 2.93, "Ca–Ag": 2.93}, "neighbours": {"Ca": "4 Ag at 2.93 Å and 6 Sb at 3.38 Å", "Ag": "4 Ca at 2.93 Å and 4 Sb at 2.93 Å", "Sb": "4 Ag at 2.93 Å and 6 Ca at 3.38 Å"}, "lowest_mixture_of_other_formulas": [{"formula": "CaSb", "space_group": "P-62m", "share_of_atoms": 0.667, "formation_energy_eV_per_atom": -1.09, "structure_is_by_analogy": true}, {"formula": "Ag", "share_of_atoms": 0.333}], "energy_above_that_mixture_meV_per_atom": -10}, "measured": ["Measured on CaAgSb (Pnma): volume 24.75 Å³/atom (diffraction)."], "notes_on_the_results": {"notes": ["With a gap as narrow as this crystal's, r²SCAN+rVV10 can put the wrong valley lowest, as it does in Ge.", "The crystal lies 69 meV per atom above another structure of this formula, one built by analogy with a form of CaAgAs, in space group P-62m. That structure has a formation energy of −0.805 eV per atom and 24.4 Å³ per atom, and is listed with 9 atoms in its primitive cell. On its own mesh of k-points, that structure's gap is 0.2 eV in r²SCAN+rVV10 (a full calculation, which looks between those k-points, may find it up to 1 eV narrower, or closed).", "Another structure of this formula, a measured one (COD 1509165) in space group Pnma, lies 61 meV per atom below the crystal.", "No moments survive from a start with parallel spins.", "The band gap is indirect, from Γ to X. The least direct gap lies at Γ.", "In r²SCAN+rVV10, a gap as narrow as this crystal's is often half the real one, or less."], "on_the_method": {"known_error": "On compounds with a large volume per atom in our tests, it missed measured formation enthalpies by 0.06 eV per atom and volumes by 1.7% on average. Its competing phases and elements may have used any of our builds. Put on one zero, their energies agreed within 0.13 meV per atom in nine of ten, but about one magnetic run in fifty ended in another state."}}, "run_times": {"relaxation_and_ground_state": ["The learned potential PET-MAD, first guess at the structure, which DFT may not use (3 atoms): 12 s on 4 vCPUs (AMD EPYC).", "r²SCAN+rVV10 single point, 5 runs (3 atoms): from 4 s (6×6×6 k-mesh, light settings) to 6 s (6×6×6 k-mesh, spin-polarised, light settings) on 4 vCPUs (Intel Xeon), summing to 25 s.", "r²SCAN+rVV10 relaxation (3 atoms, 6×6×6 k-mesh, 4 steps): 6 s on 4 vCPUs (Intel Xeon).", "r²SCAN+rVV10 single point with band energies, 2 runs (3 atoms, 7×7×7 k-mesh): 5 s (bands at 11 k-points) and 6 s (bands at 68 k-points) on 4 vCPUs (Intel Xeon).", "r²SCAN+rVV10+SOC single point with band energies (3 atoms, 6×6×6 k-mesh, bands at 6 k-points): 7 s on 4 vCPUs (Intel Xeon).", "r²SCAN+rVV10+SOC single point with band energies (3 atoms, 6×6×6 k-mesh, with a search for the band edges over many further k-points): 5 s on 16 vCPUs (Intel Xeon).", "Together these used 5.4 vCPU-minutes."]}}